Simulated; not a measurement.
{"formula": "Nb2Ni3Ga", "space_group": "P6_3/mmc", "property": "orbital make-up of the electronic states", "method": {"name": "r²SCAN, with Löwdin's projections of the states", "program": "our DFT code", "known_error": "In our tests on 61 crystals, our DFT code and VASP agreed within 0.05 eV on a centre and 1 point on a share nine times in ten, but another choice of orbitals often changes a share by 10 to 60% of itself, and typically moves a centre by 0.1 eV, or by 0.3 for an early metal's d and 0.7 for a metal's p."}, "notes": ["Our DFT code projects the states on free atoms' orbitals, made orthogonal by Löwdin's method, and our own script averages over energy, so counts and shares are approximate.", "A shell's centre is the mean energy of the middle 80% of its filled states, over all its element's atoms, and its marks are the means around their 10% and 90% points. Its count includes its share of the bonds, so a formally empty shell has one too.", "Energies are from the Fermi level, and states are counted down to −12 eV, or −17 for Nb 4d, Ga 4s and Ga 4p. A shell may have gaps between its marks, so its centre is a mean and needn't be a level. Weight in a distant band can pull a mark far out, and the centre too.", "Densities of states are of both spins, and are converged to about 5%, except beside narrow peaks and in dips. Those at the Fermi level are averaged over about 0.1 eV, so beside a steep edge they take in its tail.", "The rest of the states lies in shells that aren't named, such as most elements' outer s, or in no orbital, as between the atoms. Most metals' empty p shells aren't projected on, so their neighbours' counts and shares take in part of that weight.", "The remaining notes are on the crystal's structure and ground state.", "r²SCAN can give a metal moments that are too large, or that the real one lacks, and can choose the wrong order."], "values": {"filled_shells": {"Nb 4d": {"electrons_per_atom": 4.3, "centre_eV": -2.29, "lower_mark_eV": -5.0, "upper_mark_eV": -0.3}, "Ni 3d": {"electrons_per_atom": 8.8, "centre_eV": -2.31, "lower_mark_eV": -3.8, "upper_mark_eV": -0.8}, "Ga 4s": {"electrons_per_atom": 1.2, "centre_eV": -7.63, "lower_mark_eV": -9.2, "upper_mark_eV": -3.0}, "Ga 4p": {"electrons_per_atom": 2.6, "centre_eV": -3.58, "lower_mark_eV": -6.0, "upper_mark_eV": -0.8}}, "states_at_the_fermi_level_per_eV_per_atom": 0.9, "mean_states_per_eV_per_atom_in_ranges_from_the_fermi_level": {"−1.5 to 0 eV": 1.17, "−0.3 to 0 eV": 0.93, "0 to 0.3 eV": 0.66, "0 to 1.5 eV": 0.68}, "shares_at_the_fermi_level_percent": {"Nb 4d": 45, "Ni 3d": 41, "Ga 4p": 6, "Ga 4s": 1, "the rest": 7}, "states_at_the_fermi_level_per_eV_per_atom_of_its_element": {"Nb 4d": 1.21, "Ni 3d": 0.75, "Ga 4s": 0.032, "Ga 4p": 0.34}}, "structure": {"cell": {"a": 4.881, "c": 7.752}, "sites": [["Nb", "4f", "1/3", "2/3", 0.0645], ["Ni", "6h", 0.8291, 0.6582, 0.25], ["Ga", "2a", 0, 0, 0]], "relaxed_in": "r²SCAN", "starting_structure": "a calculated one from the Materials Project"}, "ground_state": {"method": "r²SCAN", "program": "our DFT code", "energy_above_hull_meV_per_atom": 23, "magnetic_order": "ferromagnetic"}, "notes_on_the_results": {"notes": ["Within 1.5 eV of the Fermi level the density of states, per eV and atom and averaged over about 0.1 eV, is highest (1.78) at the lower end of that range. Within 1.5 eV of the Fermi level it is lowest (0.30) at +1.30 eV."]}, "run_times": {"this_property": ["Our DFT code, r²SCAN single point with density of states (12 atoms, 405 k-points, 2,304-point k-mesh for the density of states, spin-polarised): 38 s on 16 vCPUs (AMD EPYC)."]}}